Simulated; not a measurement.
{"formula": "K2SO4", "space_group": "Pnma", "property": "the electronic and static permittivities, Born charges and optical vibrations at Γ", "method": {"name": "the dielectric response, starting from the crystal as relaxed in PBE", "program": "our DFT code", "run_in": "PBE", "as_run": ["Our DFT code calculated the response to a field and the vibrations at Γ by perturbation theory in PBE, for the relaxed crystal."], "by_quantity": ["birefringence: PBE, of the electrons alone, at long wavelengths; in size", "refractive index: PBE, of the electrons alone, at long wavelengths"], "in_general": "Perturbation theory gives the electronic permittivity and, except in most magnets, the Born charges. Where it can't take the ground state's functional, another stands in. Harmonic vibrations give the ions' part. Against measurements, r²SCAN's electronic permittivity was typically 5% off (HSE06's 2%), at worst 31% high or 66% low, and the top frequency 3%. Across 120 crystals, r²SCAN's static permittivity was typically 4% off below 20, and 21% above. Our DFT code gives the electrons' response and force constants. A repeat uses VASP. Our own scripts take slopes where runs give only forces or Berry phases, impose symmetry and sum rules, find the modes, and apply Gonze and Lee's formulas."}, "notes": ["Our DFT code calculated the response to a field and the vibrations at Γ by perturbation theory in PBE, for the relaxed crystal."], "caution": "Some of these results are doubtful; see the notes after them.", "values": {"electronic_permittivity": 2.29, "static_permittivity": 7.9, "refractive_index": 1.514, "birefringence": 0.006, "lowest_optical_vibration_at_Γ_in_cm⁻¹": 15, "highest_vibration_at_Γ_without_the_longitudinal_shift_in_cm⁻¹": 1116, "highest_vibration_at_Γ_with_the_longitudinal_shift_in_cm⁻¹": 1139}, "structure": {"cell": {"a": 7.606, "b": 5.882, "c": 10.274}, "sites": [["K", "4c", 0.0047, 0.25, 0.202], ["K", "4c", 0.3265, 0.25, 0.9155], ["S", "4c", 0.27, 0.25, 0.5818], ["O", "4c", 0.1965, 0.25, 0.4456], ["O", "4c", 0.4659, 0.25, 0.5783], ["O", "8d", 0.2053, 0.0415, 0.6514]], "relaxed_in": "PBE", "starting_structure": "a measured one from the Crystallography Open Database"}, "notes_on_the_results": {"notes": ["Electronic permittivity ε∞, with the ions held: 2.30 along a, 2.29 along b and 2.28 along c, with a mean of 2.29. Well below the gap and above the vibrations, the mean gives a refractive index of 1.514, and the birefringence is 0.006.", "Born charges in e, as means over directions: K1 +1.25, K2 +1.20, S +3.13, O1 −1.41 (principal values −2.17, −1.03 and −1.02), O2 −1.36 (principal values −2.19, −0.95 and −0.93), O3 −1.41 (principal values −2.21, −1.01 and −0.99).", "Static permittivity, with the ions free and the cell held: 6.53 along a, 9.22 along b and 8.03 along c, with a mean of 7.93. Of the 5.64 that the ions add to the mean, 1.00 comes from the vibration at 112 cm⁻¹ (kinetic energy 66% K and 26% O), 0.76 from that at 101 cm⁻¹ (70% K and 22% O) and 0.76 from that at 59 cm⁻¹ (87% O and 11% K). The polar vibrations' mean frequency, weighted by what each adds and taken over inverse squares, is 98 cm⁻¹.", "Optical vibrations at Γ, without the longitudinal shift, run from 15 to 1116 cm⁻¹, and number 81. The lowest one's kinetic energy is 68% O and 22% K, and the highest one's 54% O and 46% S. With the field that a long polar wave brings, the highest frequency in any direction is 1139 cm⁻¹.", "The lowest frequency is too near zero to tell whether the crystal would distort, since for such a vibration a real one under 20 cm⁻¹ can't be told from an imaginary one."], "on_the_method": {"caveats": ["The lowest frequency is too near zero to tell whether the crystal would distort, since for such a vibration a real one under 20 cm⁻¹ can't be told from an imaginary one."]}}, "run_times": {"this_calculation": ["Our DFT code, PBE DFPT Γ-point phonons, permittivity and Born charges with their ground state (28 atoms, 24 k-points): 5.5 min on 16 vCPUs (Intel Xeon)."]}}